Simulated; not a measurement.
{"series": "Wet etching of Ge(OH)₂F–OGe(OH)₃, with 3 further water molecules", "what_changes": "the etchant", "about": "These values are gathered from the members' own records, and the series may have further members that aren't given here. A pair of members is compared in the methods that have both. The methods disagree on it if two put it in opposite orders, each by more than any stated margin, and it's otherwise too close to tell if one is within that margin. Signs are counted likewise. A percentage is null where the mean size is within the margin. Agreement between methods doesn't show that they're right.", "quantities": [{"quantity": "the free-energy barrier at 25 °C, in kJ/mol, as the largest rise from the separate reactants, their complex or an intermediate", "methods_and_checks": ["Each cluster is a free molecule, whose name gives the bond that breaks after a dash, or as atoms 1 and 2 of its SMILES, and one step's rate isn't a film's etch rate. The functionals' values are def2-TZVPD single points by PySCF 2.15.1, in SMD water unless another continuum is named, on B3LYP-D4's structures, which a learned potential proposed, and with B3LYP-D4's vibrations. Any CCSD(T) is Psi4 1.11's DLPNO, with MP2's correction to the basis limit and ωB97M-V's solvation. The separate reactants are the cluster alone, and the etchant with its waters, each at 1 mol/L but for water, which is pure. Every method's barrier is along the path whose top is the lowest found by ωB97M-V, though it may start from a minimum beside that path, and every method's highest free energy is on that same path, which needn't be the lowest by the other methods. These calculations missed their check against measurements. ωB97M-V's barriers are 13 kJ/mol (17%) off on average for molecules in water, and order 49 of 53 clearly different pairs rightly, but its differences are about as far off as the measured ones are large. Against films' etch rates it's 27 kJ/mol (30%) off for Si, Ge and their compounds, and 44 (54%) too low for metals' oxides. It orders only 24 of 35 clear pairs of films rightly, and wrongly makes nitride faster than silica in dilute HF, and Ge slower than Si in H₂O₂.", {"for": ["OH⁻", "H₃O⁺ (hydrolysis)"], "about": "Water's own path also runs in such a bath, so a barrier above water's doesn't mean that this etchant slows the step."}, {"for": ["H₃O⁺ (hydrolysis)"], "about": "H₃O⁺ has to stay beside the bond, and one of its own few waters attacks, so its barrier is probably higher than in a bath. "}, {"for": ["HF with H₃O⁺", "HCl"], "about": "The etchant's parts start together, and the cost of bringing them together from a dilute bath is left out."}], "members": [{"member": "water", "note": "Associative.", "ωB97M-V": 19.4, "PBE0-D3(BJ)": 21.6, "r²SCAN-D4": 20.5, "LC-ωPBE-D3(BJ)": 23.0, "ωB97M-V in C-PCM": 18.3}, {"member": "OH⁻", "note": "Associative.", "ωB97M-V": 57.6, "PBE0-D3(BJ)": 50.4, "r²SCAN-D4": 51.4, "LC-ωPBE-D3(BJ)": 58.2, "ωB97M-V in C-PCM": 60.6}, {"member": "H₃O⁺ (hydrolysis)", "note": "Associative.", "PBE0-D3(BJ)": 45.9, "r²SCAN-D4": 42.4, "LC-ωPBE-D3(BJ)": 53.7, "ωB97M-V in C-PCM": 61.0}, {"member": "HF", "note": "Associative.", "ωB97M-V": 20.6, "PBE0-D3(BJ)": 25.0, "LC-ωPBE-D3(BJ)": 24.7, "ωB97M-V in C-PCM": 24.9}, {"member": "HF₂⁻", "note": "Associative.", "ωB97M-V": 32.9, "PBE0-D3(BJ)": 39.1, "r²SCAN-D4": 29.1, "LC-ωPBE-D3(BJ)": 36.0, "ωB97M-V in C-PCM": 42.0}, {"member": "HF with H₃O⁺", "note": "Associative. Its zero leaves out the coming together of HF and H₃O⁺ from a dilute bath, whose free energy is +21 kJ/mol by ωB97M-V at 1 mol/L, from three waters round each.", "ωB97M-V": 26.0, "PBE0-D3(BJ)": 26.6, "r²SCAN-D4": 29.0, "LC-ωPBE-D3(BJ)": 30.6, "ωB97M-V in C-PCM": 32.9}, {"member": "H₃PO₄", "note": "Associative.", "ωB97M-V": 44.4, "PBE0-D3(BJ)": 41.5, "r²SCAN-D4": 45.0, "LC-ωPBE-D3(BJ)": 44.2, "ωB97M-V in C-PCM": 59.2}, {"member": "HCl", "note": "Associative. Its zero leaves out the coming together of Cl⁻ and H₃O⁺ from a dilute bath, whose free energy is +22 kJ/mol by ωB97M-V at 1 mol/L, from three waters round each.", "ωB97M-V": 25.6, "PBE0-D3(BJ)": 28.8, "r²SCAN-D4": 31.2, "LC-ωPBE-D3(BJ)": 32.9, "ωB97M-V in C-PCM": 23.4}, {"member": "H₂O₂, keeping its O–O bond", "note": "Associative.", "ωB97M-V": 37.1, "PBE0-D3(BJ)": 39.9, "r²SCAN-D4": 27.0, "LC-ωPBE-D3(BJ)": 46.2, "ωB97M-V in C-PCM": 37.7}]}, {"quantity": "the path's highest free energy above the separate reactants at 25 °C, in kJ/mol", "methods_and_checks": ["Each cluster is a free molecule, whose name gives the bond that breaks after a dash, or as atoms 1 and 2 of its SMILES, and one step's rate isn't a film's etch rate. The functionals' values are def2-TZVPD single points by PySCF 2.15.1, in SMD water unless another continuum is named, on B3LYP-D4's structures, which a learned potential proposed, and with B3LYP-D4's vibrations. Any CCSD(T) is Psi4 1.11's DLPNO, with MP2's correction to the basis limit and ωB97M-V's solvation. The separate reactants are the cluster alone, and the etchant with its waters, each at 1 mol/L but for water, which is pure. Every method's barrier is along the path whose top is the lowest found by ωB97M-V, though it may start from a minimum beside that path, and every method's highest free energy is on that same path, which needn't be the lowest by the other methods. These calculations missed their check against measurements. ωB97M-V's barriers are 13 kJ/mol (17%) off on average for molecules in water, and order 49 of 53 clearly different pairs rightly, but its differences are about as far off as the measured ones are large. Against films' etch rates it's 27 kJ/mol (30%) off for Si, Ge and their compounds, and 44 (54%) too low for metals' oxides. It orders only 24 of 35 clear pairs of films rightly, and wrongly makes nitride faster than silica in dilute HF, and Ge slower than Si in H₂O₂.", {"for": ["OH⁻", "H₃O⁺ (hydrolysis)"], "about": "Water's own path also runs in such a bath, so a barrier above water's doesn't mean that this etchant slows the step."}, {"for": ["H₃O⁺ (hydrolysis)"], "about": "H₃O⁺ has to stay beside the bond, and one of its own few waters attacks, so its barrier is probably higher than in a bath. "}, {"for": ["HF with H₃O⁺", "HCl"], "about": "The etchant's parts start together, and the cost of bringing them together from a dilute bath is left out."}], "members": [{"member": "water", "ωB97M-V": 19.4, "PBE0-D3(BJ)": 16.7, "r²SCAN-D4": 12.1, "LC-ωPBE-D3(BJ)": 23.0, "ωB97M-V in C-PCM": 18.3}, {"member": "OH⁻", "ωB97M-V": -12.8, "PBE0-D3(BJ)": -12.9, "r²SCAN-D4": -23.3, "LC-ωPBE-D3(BJ)": -3.0, "ωB97M-V in C-PCM": -26.9}, {"member": "H₃O⁺ (hydrolysis)", "PBE0-D3(BJ)": 45.9, "r²SCAN-D4": 42.4, "LC-ωPBE-D3(BJ)": 53.7, "ωB97M-V in C-PCM": 61.0}, {"member": "HF", "ωB97M-V": 18.1, "PBE0-D3(BJ)": 25.0, "r²SCAN-D4": 9.3, "LC-ωPBE-D3(BJ)": 24.7, "ωB97M-V in C-PCM": 21.4}, {"member": "HF₂⁻", "ωB97M-V": 20.8, "PBE0-D3(BJ)": 23.9, "r²SCAN-D4": 0.2, "LC-ωPBE-D3(BJ)": 28.0, "ωB97M-V in C-PCM": 20.1}, {"member": "HF with H₃O⁺", "ωB97M-V": 26.0, "PBE0-D3(BJ)": 26.6, "r²SCAN-D4": 23.7, "LC-ωPBE-D3(BJ)": 30.6, "ωB97M-V in C-PCM": 32.9}, {"member": "H₃PO₄", "ωB97M-V": 34.5, "PBE0-D3(BJ)": 27.9, "r²SCAN-D4": 21.2, "LC-ωPBE-D3(BJ)": 35.3, "ωB97M-V in C-PCM": 43.7}, {"member": "HCl", "ωB97M-V": 25.6, "PBE0-D3(BJ)": 28.8, "r²SCAN-D4": 27.6, "LC-ωPBE-D3(BJ)": 32.9, "ωB97M-V in C-PCM": 23.4}, {"member": "H₂O₂, keeping its O–O bond", "ωB97M-V": 37.1, "PBE0-D3(BJ)": 39.9, "r²SCAN-D4": 27.0, "LC-ωPBE-D3(BJ)": 46.2, "ωB97M-V in C-PCM": 37.7}]}, {"quantity": "the free energy of the whole reaction with the neutral reagent, between separate molecules with no explicit water at 25 °C, in kJ/mol", "methods_and_checks": ["Each cluster is a free molecule, whose name gives the bond that breaks after a dash, or as atoms 1 and 2 of its SMILES, and one step's rate isn't a film's etch rate. The functionals' values are def2-TZVPD single points by PySCF 2.15.1, in SMD water unless another continuum is named, on B3LYP-D4's structures, which a learned potential proposed, and with B3LYP-D4's vibrations. Any CCSD(T) is Psi4 1.11's DLPNO, with MP2's correction to the basis limit and ωB97M-V's solvation. The separate reactants are the cluster alone, and the etchant with its waters, each at 1 mol/L but for water, which is pure.", "Against eight measured equilibria, ωB97M-V's net reactions are 28 kJ/mol (109%) too favourable for the four in which HF replaces a borate's OH, and 6 (47%) off on average for the rest.", {"for": ["HF"], "about": "Against the NBS tables (Wagman et al., J. Phys. Chem. Ref. Data 11, Suppl. 2, 1982), ωB97M-V in SMD hydrates a lone HF 14 kJ/mol (43%) too weakly, and a water 4 kJ/mol (16%) too strongly, which by itself makes the side with HF too high."}], "members": [{"member": "water", "ωB97M-V": -7.9, "PBE0-D3(BJ)": -8.0, "r²SCAN-D4": -8.4, "LC-ωPBE-D3(BJ)": -7.7, "CCSD(T)": -7.2, "ωB97M-V in C-PCM": -3.8}, {"member": "HF", "ωB97M-V": -21.6, "PBE0-D3(BJ)": -20.6, "r²SCAN-D4": -24.5, "LC-ωPBE-D3(BJ)": -21.1, "CCSD(T)": -17.6, "ωB97M-V in C-PCM": -14.5}, {"member": "H₃PO₄", "ωB97M-V": 3.2, "PBE0-D3(BJ)": 2.2, "r²SCAN-D4": 2.9, "LC-ωPBE-D3(BJ)": 2.5, "CCSD(T)": 3.0, "ωB97M-V in C-PCM": 5.7}, {"member": "HCl", "ωB97M-V": -29.1, "PBE0-D3(BJ)": -33.9, "r²SCAN-D4": -30.9, "LC-ωPBE-D3(BJ)": -27.5, "CCSD(T)": -26.7, "ωB97M-V in C-PCM": -21.1}, {"member": "H₂O₂, keeping its O–O bond", "ωB97M-V": 18.6, "PBE0-D3(BJ)": 19.3, "r²SCAN-D4": 14.7, "LC-ωPBE-D3(BJ)": 21.2, "CCSD(T)": 17.9, "ωB97M-V in C-PCM": 21.1}], "agreement": {"margin": 4.0, "all methods": {"on_each_member's_sign": {"agree": 3, "disagree": 0, "too_close_to_tell": 2}, "on_each_pair's_order": {"agree": 10, "disagree": 0}}, "PBE0-D3(BJ) against ωB97M-V": {"on_each_member's_sign": {"agree": 4, "disagree": 0, "too_close_to_tell": 1}, "on_each_pair's_order": {"agree": 10, "disagree": 0}, "mean_difference": -0.84, "mean_absolute_difference_as_percent_of_the_mean_size": 9.5, "mean_absolute_difference_in_changes_between_members_as_percent_of_their_mean_size": 11.1}, "r²SCAN-D4 against ωB97M-V": {"on_each_member's_sign": {"agree": 4, "disagree": 0, "too_close_to_tell": 1}, "on_each_pair's_order": {"agree": 10, "disagree": 0}, "mean_difference": -1.88, "mean_absolute_difference_as_percent_of_the_mean_size": 11.7, "mean_absolute_difference_in_changes_between_members_as_percent_of_their_mean_size": 8.0}, "LC-ωPBE-D3(BJ) against ωB97M-V": {"on_each_member's_sign": {"agree": 4, "disagree": 0, "too_close_to_tell": 1}, "on_each_pair's_order": {"agree": 10, "disagree": 0}, "mean_difference": 0.84, "mean_absolute_difference_as_percent_of_the_mean_size": 7.0, "mean_absolute_difference_in_changes_between_members_as_percent_of_their_mean_size": 6.7}, "CCSD(T) against ωB97M-V": {"on_each_member's_sign": {"agree": 4, "disagree": 0, "too_close_to_tell": 1}, "on_each_pair's_order": {"agree": 10, "disagree": 0}, "mean_difference": 1.24, "mean_absolute_difference_as_percent_of_the_mean_size": 10.0, "mean_absolute_difference_in_changes_between_members_as_percent_of_their_mean_size": 10.0}, "ωB97M-V in C-PCM against ωB97M-V": {"on_each_member's_sign": {"agree": 3, "disagree": 0, "too_close_to_tell": 2}, "on_each_pair's_order": {"agree": 10, "disagree": 0}, "mean_difference": 4.84, "mean_absolute_difference_as_percent_of_the_mean_size": 30.1, "mean_absolute_difference_in_changes_between_members_as_percent_of_their_mean_size": 13.0}}}]}